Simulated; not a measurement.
{"title": "On bare amorphous HfO₂, one Hf atom takes 4 CF₃COO", "sort": "removal by an acid", "process": "A model of a step in thermal atomic layer etching. Materials and reagents are varied systematically, so this pair needn't be a known or workable etch.", "surface": "bare amorphous HfO₂. The reacting atom is one of the top Hf atoms, chosen for its low coordination. It starts with 5 O as neighbours.", "notation": "Each energy is that of its equation's right side less the left, so it's negative where energy is released. What isn't in square brackets is a gas.", "series": [{"series": "On oxides, a metal atom takes 4 CF₃COO", "what_changes": "the surface", "here": "bare amorphous HfO₂"}, {"series": "On bare amorphous HfO₂, one Hf atom takes 4 of an anionic ligand", "what_changes": "the ligand", "here": "CF₃COO"}, {"series": "On bare amorphous HfO₂, one Hf atom takes one CF₃COO after another", "what_changes": "their number", "here": 4}, {"series": "On oxides, a metal atom takes as many CF₃COO as its valence", "what_changes": "the surface", "here": "bare amorphous HfO₂"}], "method": {"slab": "The slab was cut from a glass that the learned potential PET-MAD-S 1.6 quenched from the melt, and that r²SCAN+rVV10 relaxed to zero stress. Its lower part is held, and carries three split water molecules. That potential placed the water, and annealed the slab, and r²SCAN+rVV10 then chose among several forms. For this record DFT relaxed all but the 49 held atoms of the slab's 93 (Hf₂₈H₆O₅₉), in a periodic cell of 11.05 by 10.82 Å at 92° (1.19 nm²) that is 30 Å high.", "dft": "Plane-wave PAW DFT in our DFT code, with a cutoff of 570 eV (around which the plane waves fade out), the Γ point alone, Gaussian smearing of 0.02 eV and a dipole correction. Each gas is one molecule in a box, at the same cutoff. Structures were converged on r²SCAN+rVV10's own forces, to 0.03 eV/Å unless a doubt says otherwise, by our optimiser, in which a learned potential only chooses the next point. Each energy is then a single point with a search for lower electronic states, magnetic ones included. The values in HSE06-D3(BJ), rev-vdW-DF2, RPBE and ωB97M-V are such single points on r²SCAN+rVV10's structures, and not those methods' own minima or saddles. RPBE has no dispersion term, so can put a state that dispersion binds, as it does a large adsorbed molecule, far too high.", "search": "Each changed surface was searched with the potential PET-MAD-S 1.6, learned from r²SCAN without spin, with D3(BJ) added, in 432 to 576 relaxations from random starts, short hot dynamics, ligands placed anew, hops of anions and hops of protons. Only forms in which every ligand is whole and bonded to the reacting atom, and no other metal atom has moved by over 1.6 Å, were counted. Those counts include a deeper search, from new starts and with more moves of anions, for the surface with 3 CF₃COO on its Hf atom and 3 H on its O atoms, the surface with 4 CF₃COO on its Hf atom and 4 H on its O atoms and the surface without its Hf atom and with 4 H in its place. The vacancy was also searched without the limit on moves, which gained 0.1 eV at most. More starts were then made from these states' forms and their relatives' (with other ligands, or more or fewer, on this slab or a like one), and most were first relaxed and ranked with a second learned potential. Such a start led DFT to the given form of [the surface with 3 CF₃COO on its Hf atom and 3 H on its O atoms] and [the surface with 4 CF₃COO on its Hf atom and 4 H on its O atoms]. This record's counts and times leave out that ranking, and the starts that weren't kept. Molecules' shapes and spins were searched with the learned potential OrbMol-v2. DFT relaxed the lowest one or few of each, and its own lowest is given. A lower form may exist."}, "known_errors": ["This sort missed our check against whether acetylacetone etches oxide powders continuously, a little or not at all, which tests only an order. Over 9 cases, the energy of an atom's whole removal from one flat face in r²SCAN+rVV10 put 7 of 20 like pairs (35%) in the measured order, where the mark was 75% and chance gives 50%. So these energies alone don't tell which oxides an acid etches. No other acid was tested. Split afterwards, 4 of 6 pairs of one valence were right, but only 3 of the other 14. The likely reason is that these energies lack the entropy of the gas that is used up, and so favour a metal that takes more ligands.", "A search with twice the effort and another seed led DFT to a form of one of the changed surfaces over 0.1 eV lower in 11 of 46 repeated cases (by up to 1.33 eV). Those repeats were made without any deeper search. On halides, slabs with 1.5 to 2.1 times the atoms changed 12 cases' energies by 0.076 eV on average (2.1% of their mean size), and by at most 0.22. VASP, on the same structures and where it found the same total moments, changed 26 cases' energies by 0.035 eV on average (1.3% of their mean size), and by at most 0.18. A finer k-mesh changed 24 cases' energies by 0.007 eV on average (0.2% of their mean size), and by at most 0.08.", "With two or more ligands on the atom, one search alone can miss a far lower form. ", "Molecules and crystals passed our check of the changes between like cases, against measured or tabulated enthalpies, which include the vibrations that these energies lack. r²SCAN+rVV10's mean errors, with their shares of the enthalpies' mean size, were 0.17 eV (5%) for 19 sublimations of halides, 0.10 eV (9%) for 13 gaseous dimers and adducts, 0.31 eV (33%) for 9 gas reactions that each exchange two to four F for Cl (half of it from InF₃ alone) and 0.33 eV (35%) for 4 reactions that form gaseous acetylacetonates. In the first two groups its values mostly lie above the enthalpies. On r²SCAN+rVV10's structures the four shares were 4, 8, 50 and 52% in HSE06-D3(BJ); 11, 10, 39 and 46% in rev-vdW-DF2; 43, 42, 41 and 53% in RPBE; 4, 5, 35 and 24% in ωB97M-V.", "Energies are electronic ones, extrapolated to no smearing, with no zero-point, thermal or entropy terms and no spin–orbit coupling. They hold for this slab and coverage, and the slab's size wasn't varied for this case.", "These are differences between minima. No barrier was calculated, nor any decomposition of the ligands, and each gas is the one written molecule, though some would condense or form larger ones."], "doubts": ["This is one patch of 1.2 nm² of one glass, whose sites differ from each other and from other patches'.", "Some of these results are doubtful; see the notes after them."], "values": [{"quantity": "energy to take up the last ligand from its acid", "definition": "[the surface with 3 CF₃COO on its Hf atom and 3 H on its O atoms] + CF₃COOH → [the surface with 4 CF₃COO on its Hf atom and 4 H on its O atoms]", "eV": {"r²SCAN+rVV10": -1.18, "HSE06-D3(BJ)": -0.99, "rev-vdW-DF2": -0.97, "ωB97M-V": -0.98}}, {"quantity": "energy for the atom to leave with its ligands", "definition": "[the surface with 4 CF₃COO on its Hf atom and 4 H on its O atoms] → [the surface without its Hf atom and with 4 H in its place] + Hf(CF₃COO)₄", "eV": {"r²SCAN+rVV10": 4.62, "HSE06-D3(BJ)": 4.41, "rev-vdW-DF2": 3.75, "ωB97M-V": 4.74}}, {"quantity": "energy of the whole removal from this site", "definition": "[the starting surface] + 4 CF₃COOH → [the surface without its Hf atom and with 4 H in its place] + Hf(CF₃COO)₄", "eV": {"r²SCAN+rVV10": -3.33, "HSE06-D3(BJ)": -2.85, "rev-vdW-DF2": -2.82, "RPBE": -2.1, "ωB97M-V": -3.18}, "agreement": "The 4 methods with dispersion agree on the sign, and span 0.51 eV, or 15% of r²SCAN+rVV10's value. RPBE, without dispersion, has the same sign as r²SCAN+rVV10."}], "notes": ["In the search for the surface with 3 CF₃COO on its Hf atom and 3 H on its O atoms, the learned potential met a form 0.70 eV below the given one, in which a ligand was no longer bonded to the reacting atom, and which DFT didn't calculate. That form was passed over, so the state may be metastable.", "With 3 CF₃COO, a ligand is mainly bonded to a neighbouring Hf atom.", "In the search for the surface with 4 CF₃COO on its Hf atom and 4 H on its O atoms, the learned potential met a form 0.89 eV below the given one, in which a ligand was no longer bonded to the reacting atom, and which DFT didn't calculate. That form was passed over, so the state may be metastable.", "With 4 CF₃COO, 1 of the surface's own O has changed site. That state's energy includes this, on which the methods can differ much.", "With 4 CF₃COO, the Hf atom has moved 2.2 Å from its site, and is already partly removed."], "states": {"about": "All of these are r²SCAN+rVV10's, unless a key names another method. An atom's number is its place in the cell, and a bonded neighbour is any atom within about 1.3 times the sum of the covalent radii. A slab's gap and edges are those of the whole thin slab at its k-points, surface states and underside included, so they aren't the material's own. Where a molecule has no bound empty level, its LUMO is a state of its box. The dipole is the whole cell's, and is positive where its positive end is on top. Numbers differ from state to state. Positions are those of the reacting atom, its ligands and their bonded neighbours, or of the atoms around a vacancy, with the vacuum along +z.", "each": [{"state": "the starting surface", "formula": "Hf₂₈H₆O₅₉", "bonded_neighbours_Å": {"Hf84": "O68 2.01, O83 2.01, O54 2.02, O81 2.06, O78 2.22"}, "bonds_that_tie_it_to_the_surface_Å": {"Hf84": [2.01, 2.01, 2.02, 2.06, 2.22]}, "bader_charges_e": {"Hf84": 2.67}, "gap_eV": {"r²SCAN+rVV10": 4.29, "HSE06-D3(BJ)": 5.35}, "band_edges_from_the_vacuum_eV": {"r²SCAN+rVV10": {"highest_filled": -7.09, "lowest_empty": -2.8}, "HSE06-D3(BJ)": {"highest_filled": -7.79, "lowest_empty": -2.43}}, "dipole_e_Å": -0.37}, {"state": "the surface with 3 CF₃COO on its Hf atom and 3 H on its O atoms", "formula": "Hf₂₈C₆H₉O₆₅F₉", "other_starts_relaxed_by_dft_lie_higher_by_eV": [0.18, 0.4, 0.4], "bonded_neighbours_Å": {"Hf84": "8 O at 2.08 to 2.55", "H94": "O82 0.96", "H95": "O72 0.96", "H96": "O68 0.99"}, "bonds_that_tie_it_to_the_surface_Å": {"Hf84": [2.08, 2.1, 2.16, 2.29, 2.34]}, "ligands'_bonds_to_metal_atoms_Å": ["CF₃COO: O97–Hf71 2.40, O103–Hf84 2.24", "CF₃COO: O104–Hf79 2.11, O110–Hf84 2.55", "CF₃COO: O111–Hf84 2.19, O117–Hf69 2.25"], "rise_from_its_starting_place_Å": 0.51, "bader_charges_e": {"Hf84": 2.79, "O97": -1.27, "O103": -1.25, "O104": -1.27, "O110": -1.23, "O111": -1.25, "O117": -1.23, "sum over the ligands": -2.33}, "gap_eV": {"r²SCAN+rVV10": 4.3, "HSE06-D3(BJ)": 5.48}, "dipole_e_Å": -0.52}, {"state": "the surface with 4 CF₃COO on its Hf atom and 4 H on its O atoms", "formula": "Hf₂₈C₈H₁₀O₆₇F₁₂", "other_starts_relaxed_by_dft_lie_higher_by_eV": [0.17, 0.27, 0.34, 0.48], "bonded_neighbours_Å": {"Hf84": "O78 1.95, O81 1.96, O105 2.11, O104 2.15, O118 2.18, O125 2.20, C106 2.87", "H94": "O68 0.98", "H95": "O83 0.98", "H96": "O83 0.96", "H97": "O82 0.96"}, "bonds_that_tie_it_to_the_surface_Å": {"Hf84": [1.95, 1.96]}, "ligands'_bonds_to_metal_atoms_Å": ["CF₃COO: O98–Hf71 2.43, F103–Hf71 2.56, O104–Hf84 2.15", "CF₃COO: O105–Hf84 2.11, O111–Hf79 2.30", "CF₃COO: O112–Hf64 2.50, O112–Hf69 2.35, O118–Hf84 2.18", "CF₃COO: O119–Hf62 2.46, O125–Hf84 2.20"], "rise_from_its_starting_place_Å": 1.95, "bader_charges_e": {"Hf84": 2.74, "O98": -1.26, "O104": -1.28, "O105": -1.23, "O111": -1.28, "O112": -1.31, "O118": -1.25, "O119": -1.26, "O125": -1.26, "sum over the ligands": -3.14}, "gap_eV": {"r²SCAN+rVV10": 3.18, "HSE06-D3(BJ)": 4.34}, "band_edges_from_the_vacuum_eV": {"r²SCAN+rVV10": {"highest_filled": -6.72, "lowest_empty": -3.53}, "HSE06-D3(BJ)": {"highest_filled": -7.44, "lowest_empty": -3.1}}, "dipole_e_Å": -0.17}, {"state": "CF₃COOH", "formula": "C₂HO₂F₃", "bonded_neighbours_Å": {"H1": "O2 0.97"}, "bader_charges_e": {"H1": 0.61, "O8": -1.18}}, {"state": "the surface without its Hf atom and with 4 H in its place", "formula": "Hf₂₇H₁₀O₅₉", "other_starts_relaxed_by_dft_lie_higher_by_eV": [0.0, 0.24, 0.24], "bonded_neighbours_Å": {"H93": "O68 0.96", "H94": "O81 0.96", "H95": "O82 0.96", "H96": "O83 0.96", "O68": "H93 0.96, Hf48 2.15, Hf64 2.19", "O54": "Hf62 2.09, Hf69 2.10, Hf33 2.12", "O81": "H94 0.96, Hf55 2.08, Hf79 2.29", "O83": "H96 0.96, Hf64 2.19, Hf69 2.22", "O78": "Hf62 1.96, Hf79 1.99"}, "gap_eV": {"r²SCAN+rVV10": 4.46, "HSE06-D3(BJ)": 5.53}, "dipole_e_Å": 0.08}, {"state": "Hf(CF₃COO)₄", "formula": "HfC₈O₈F₁₂", "bonded_neighbours_Å": {"Hf1": "8 O at 2.18 to 2.21, C24 2.53, C17 2.53, C10 2.53, C3 2.53"}, "bader_charges_e": {"Hf1": 2.75, "O2": -1.2, "O8": -1.22, "O9": -1.22, "O15": -1.2, "O16": -1.22, "O22": -1.2, "O23": -1.22, "O29": -1.2}, "homo_lumo_gap_eV": {"r²SCAN+rVV10": 5.1, "HSE06-D3(BJ)": 6.5}}]}, "notes_on_the_results": {"doubts": ["In the surface with 4 CF₃COO on its Hf atom and 4 H on its O atoms the ligands come within 2.9 Å of their periodic images, so its energy is that of a crowded layer."]}, "run_times": ["r²SCAN+rVV10 relaxation in our DFT code, with the learned potential PET-MAD choosing the steps, 19 runs (93 to 125 atoms): 36 to 204 s each on 16 vCPUs (AMD EPYC, AMD EPYC 9755, Intel Xeon).", "r²SCAN+rVV10 single point in our DFT code, with a search for lower electronic states, 19 runs (93 to 125 atoms): 81 to 313 s each on 16 vCPUs (AMD EPYC, AMD EPYC 9755, Intel Xeon).", "search for low forms with the learned potential PET-MAD and D3(BJ), 11 runs (96 to 125 atoms): 1,595 to 3,706 s each on 16 vCPUs (AMD EPYC, Intel Xeon).", "search for low forms with the learned potential PET-MAD and D3(BJ) (93 atoms): 1,671 s on 32 vCPUs (AMD EPYC).", "rev-vdW-DF2 single point in our DFT code, with a search for lower electronic states, 5 runs (93 to 125 atoms): 45 to 142 s each on 16 vCPUs (AMD EPYC, AMD EPYC 9755).", "RPBE single point in our DFT code, with a search for lower electronic states, 5 runs (93 to 125 atoms): 38 to 97 s each on 16 vCPUs (AMD EPYC, AMD EPYC 9755).", "HSE06-D3(BJ) single point in our DFT code, with a search for lower electronic states (93 atoms): 17 s on one H200.", "ωB97M-V single point in our DFT code, with a search for lower electronic states (93 atoms): 49 s on one H200.", "HSE06-D3(BJ) single point in our DFT code, with a search for lower electronic states, 4 runs (96 to 125 atoms): 21 to 32 s each on one H100.", "ωB97M-V single point in our DFT code, with a search for lower electronic states, 4 runs (96 to 125 atoms): 46 to 58 s each on one H100.", "search for a molecule's low forms with the learned potential OrbMol-v2, 2 runs (8 to 29 atoms): 22 to 322 s each on 8 vCPUs (AMD EPYC).", "r²SCAN+rVV10 relaxation of a molecule in our DFT code, with the learned potential OrbMol-v2 choosing the steps, 2 runs (8 to 29 atoms): 20 to 64 s each on 16 vCPUs (AMD EPYC).", "r²SCAN+rVV10 single point of a molecule in our DFT code, with a search for lower electronic states (8 atoms): 38 s on 8 vCPUs (AMD EPYC).", "rev-vdW-DF2 single point of a molecule in our DFT code, with a search for lower electronic states (8 atoms): 27 s on 8 vCPUs (AMD EPYC).", "RPBE single point of a molecule in our DFT code, with a search for lower electronic states (8 atoms): 14 s on 8 vCPUs (AMD EPYC).", "HSE06-D3(BJ) single point of a molecule in our DFT code, with a search for lower electronic states (8 atoms): 15 s on one H200.", "ωB97M-V single point of a molecule in our DFT code, with a search for lower electronic states (8 atoms): 19 s on one H200.", "r²SCAN+rVV10 single point of a molecule in our DFT code, with a search for lower electronic states (29 atoms): 78 s on 16 vCPUs (AMD EPYC).", "rev-vdW-DF2 single point of a molecule in our DFT code, with a search for lower electronic states (29 atoms): 128 s on 16 vCPUs (Intel Xeon).", "RPBE single point of a molecule in our DFT code, with a search for lower electronic states (29 atoms): 56 s on 16 vCPUs (Intel Xeon).", "HSE06-D3(BJ) single point of a molecule in our DFT code, with a search for lower electronic states (29 atoms): 154 s on 16 vCPUs (AMD EPYC).", "ωB97M-V single point of a molecule in our DFT code, with a search for lower electronic states (29 atoms): 337 s on 16 vCPUs (AMD EPYC)."]}